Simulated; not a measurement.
{"reaction": "[Ce(C₆H₅O₇)(H₂O)₆] ⇌ [Ce(C₆H₅O₇)(OH)(H₂O)₄]⁻ + H₂O + H⁺", "what": "Loss of a proton from Ce(III) with 1 × citrate, at a net charge of 0", "ligand": {"name": "citrate", "as_a_neutral_molecule": "C₆H₈O₇", "SMILES_without_its_movable_protons,_and_with_its_donors_numbered": "[O-:1]C(CC([O-:4])=[O:5])(CC([O-:6])=[O:7])C([O-:2])=[O:3]"}, "about": "An equilibrium in water at 25 °C and infinite dilution, of the sort that decides what wet etches, cleans and polishes dissolve and keep in solution. A complex here has one central atom, and is given in its lowest form found, with whatever number of bound waters that has. Ions and ligands are crossed to fill series, so many of these species would really precipitate, polymerise or react further, or form too slowly to be seen, and none of that is considered.", "series": ["Loss of a proton from M(III) with 1 × citrate, at a net charge of 0", "Loss of a proton from Ce(III) with 1 × L, at a net charge of 0", "Loss of a proton from Ce(III) with n × citrate, at a net charge of +3 − 3n", "Loss of a proton from Ce(III) with 1 × citrate, at a net charge of q"], "method": {"solvent": "There are two models of the water, both inside a continuum. The fuller one gives each solute 12 explicit outer waters, beyond any that are bound to its centre. The other has no outer waters. The continuum has no hydrogen bonds, and hydrates small or highly charged ions too weakly, so without outer waters a reaction that neutralises charge is often too favourable by many powers of ten.", "structures": "The learned potential OrbMol-v2, with a cheap continuum and corrections from DFT, searched the number of bound waters, the donors, the protons' places, the shape and the conformation. The lowest forms were then relaxed in B3LYP-D4 by PySCF, in C-PCM water with SMD's radii, with def2-SVP on H to F, def2-TZVP on heavier atoms (less the main groups' f functions), and diffuse functions on N, chalcogens and halogens. They were ranked by their free energy in ωB97M-V, the main method, less 8 kJ/mol for each bound water, which is our estimate of its gain from outer waters. The lowest was given outer waters, as were any close second and any likely form with one or two more bound waters, which may last only among outer ones. The lowest of those was then taken, by that method and the potential's vibrations, or by DFT's own where those were in doubt. It's used in every method. The model with no outer waters uses the form from which that cluster was begun, which needn't be its own lowest. Except under its clusters, a species is described below as it is with no outer waters.", "outer_waters": "The learned potential searched about 250 arrangements of the outer waters on that form, and B3LYP-D4 relaxed the whole of the likeliest cluster in which the solute keeps its protons and ligands. Its vibrations are from one-sided differences of DFT's forces, less the potential's estimate of their anharmonic error. A solute X has the chemical potential of X(H₂O)₁₂, less that of (H₂O)₁₂ at a twelfth of the liquid's concentration. One minimum so stands for the liquid's many arrangements. Bound waters may come off as it relaxes, which leaves more than 12 outer ones, and those further ones are subtracted at water's own chemical potential. The solute's conformation isn't searched again among the waters, so it may keep an inner hydrogen bond that they would really open. A free ligand, or an ion with only water's ligands, usually has the mean of two or three independent searches. Any CCSD(T) value with outer waters is ωB97M-V's, plus what CCSD(T) changes in the reaction without them, in which each proton is for this counted as H₃O⁺ less H₂O. There is none if a species has another form among the waters.", "free_energies": "All methods share the terms for nuclear motion: a rigid rotor with B3LYP-D4's unscaled harmonic vibrations, from differences of its forces, with Grimme's free-rotor entropy for modes under about 100 cm⁻¹. Small imaginary wavenumbers, which waters' nearly free turns often give, count as real. The terms include the spin's multiplicity and the symmetry number, which for a complex and its clusters is that of its donors on the nearest ideal polyhedron, halved if it's chiral and its ligand isn't. A linear complex has the whole molecule's, if that is larger. Other forms, conformers and orbital degeneracy aren't counted. Solutes are at 1 mol/L, and water is the pure liquid.", "stand_ins": "So it searched again, with a closed-shell element standing in for the centre, for the forms and outer waters of [Ce(C₆H₅O₇)(H₂O)₆], and for the forms and outer waters of [Ce(C₆H₅O₇)(OH)(H₂O)₄]⁻. DFT relaxed both results with the real element, and the second was taken if it was clearly lower or a new form.", "energies": "Final energies are single points by PySCF, in the def2-TZVPD basis with density fitting, in SMD's continuum of water at 25 °C, with SMD18's radii for Br and I and at least 2 Å for each metal. Elements past Kr have def2's scalar-relativistic core potentials, and there is no other relativity, no spin–orbit coupling and no counterpoise correction. The second continuum is C-PCM, with 1.2 times the van der Waals radii (1.32 Å for H, and at least 2.4 Å for metals) and no surface tensions. The values in a vacuum are on the same structures. There most ions with two or more negative charges don't bind their last electrons, which only the basis holds in. Ce has def2-TZVP, with no diffuse functions. Open shells are unrestricted. Several fillings of the centre's open shell were tried where its levels lie close. ", "water": "With outer waters, a water molecule's chemical potential is the step from (H₂O)₁₂ to (H₂O)₁₃, by the means of about 16 searches of each. Without them, it's that of one molecule in the continuum, at 55.34 mol/L.", "protons": "With outer waters, the proton's chemical potential is calculated, as the step from (H₂O)₁₂ to H⁺(H₂O)₁₂. Without them it isn't calculated: its hydration free energy is −1112.5 kJ/mol, which Tissandier and colleagues derived from measurements (as given by Kelly, Cramer and Truhlar, J. Phys. Chem. B 111, 408).", "properties": "Charges, spins and Wiberg's bond orders are of ωB97M-V's orbitals in SMD, in intrinsic atomic orbitals that are built on the free atoms' Hartree–Fock orbitals. The frontier levels are that calculation's too, where the lowest empty one is often a diffuse state, and the dipole is about the centre of mass.", "tests": "Of 464 species that were searched again with twice the starts, 13 came out over 14 kJ/mol lower with outer waters, which is 2.5 powers of ten in a constant, and 13 as much higher. The largest fall was 25 kJ/mol. Of 925 searches of outer waters on ions that had several, 1 ended over 25 kJ/mol above their middle one, or the lower of two. Such a stray is left out, but wouldn't be noticed in a complex with a ligand, which nearly always has only one. In 189 reactions with no outer waters, ωB97M-V/def2-QZVPPD was 2.9 kJ/mol from the main method on average (4.2% of their free energies' mean size). In 189 reactions with no outer waters, ωB97M-V by Psi4 was 0.9 kJ/mol from the main method on average (1.3% of their free energies' mean size).", "runs": "The runs below include those on rival forms, whose warnings needn't apply to the forms that are used."}, "results": [{"model": "with 12 outer waters", "equation": "[Ce(C₆H₅O₇)(H₂O)₆] ⇌ [Ce(C₆H₅O₇)(OH)(H₂O)₄]⁻ + H₂O + H⁺", "known_error": "Against 183 pKa values of complexes and oxoacids that were measured, or follow from measured constants, ωB97M-V's values with 12 outer waters were 1.6 powers of ten off on average (26% of their mean size), with a mean error of −0.3. The other methods' average misses were: PBE0-D3(BJ) 2.2, r²SCAN-D4 2.6, CCSD(T) 2.1 (on 81). Between like-charged cases that differ only in the ion or the ligand, the 1548 changes were off by 55% of their measured mean size, and 90% of the 1221 of a power of ten or more had the right sign. Within one oxidation state, the 563 changes were off by 80% of their measured mean size, and 85% of the 362 of a power of ten or more had the right sign. The check of ωB97M-V, whose marks were 2 powers of ten, 50% and 85%, was missed. For the 50 with this case's charges, the mean error was −1.0, with a standard deviation of 2.2. For the 13 with this ligand, the mean error was −0.9, with a standard deviation of 1.4. Too few have this ion to give an error for those.", "scatter": "Independent searches of one solute's outer waters scatter by about 6 kJ/mol, which here is a standard deviation of about 1.4 in the value.", "pKa": {"ωB97M-V": 8.5, "PBE0-D3(BJ)": 6.7, "r²SCAN-D4": 6.9}, "agreement": "The 3 methods agree in sign, and span 1.8, or 21% of ωB97M-V's value. They share the structures and the model of the water, whose errors aren't in that spread."}, {"model": "with no outer waters", "equation": "[Ce(C₆H₅O₇)(H₂O)₆] ⇌ [Ce(C₆H₅O₇)(OH)(H₂O)₄]⁻ + H₂O + H⁺", "known_error": "Against 184 pKa values of complexes and oxoacids that were measured, or follow from measured constants, ωB97M-V's values with no outer waters were 3.7 powers of ten off on average (61% of their mean size), with a mean error of −1.6. The other methods' average misses were: PBE0-D3(BJ) 3.7, r²SCAN-D4 3.6, LC-ωPBE-D3(BJ) 3.8, CCSD(T) 4.3 (on 98). Between like-charged cases that differ only in the ion or the ligand, the 1583 changes were off by 91% of their measured mean size, and 87% of the 1256 of a power of ten or more had the right sign. Within one oxidation state, the 564 changes were off by 118% of their measured mean size, and 85% of the 363 of a power of ten or more had the right sign. The check of ωB97M-V, whose marks were 2 powers of ten, 50% and 85%, was missed. For the 51 with this case's charges, the mean error was −1.4, with a standard deviation of 3.9. For the 13 with this ligand, the mean error was −1.4, with a standard deviation of 2.1. Too few have this ion to give an error for those.", "pKa": {"ωB97M-V": 10.7, "PBE0-D3(BJ)": 12.0, "r²SCAN-D4": 11.1, "LC-ωPBE-D3(BJ)": 12.3}, "agreement": "The 4 methods agree in sign, and span 1.6, or 15% of ωB97M-V's value. They share the structures and the model of the water, whose errors aren't in that spread.", "in_another_continuum": {"ωB97M-V in C-PCM": 9.3}}], "free_energy's_parts_kJ_per_mol": {"ωB97M-V energy in a vacuum": 1308.4, "ωB97M-V SMD solvation": -53.0, "the protons' cited hydration": -1112.5, "B3LYP-D4 nuclear motion, with spin and symmetry": -82.0, "total with no outer waters": 60.9, "ωB97M-V change to the model with outer waters": -12.6, "total with 12 outer waters": 48.3}, "second_search": {"about": "The species were searched again, with twice the starts and other random numbers, and their outer waters once more. The record's other values are the first search's.", "equation": "[Ce(C₆H₅O₇)(H₂O)₅] ⇌ [Ce(C₆H₅O₇)(OH)(H₂O)₃]⁻ + H₂O + H⁺", "ωB97M-V's pKa": {"with 12 outer waters": 13.4, "with no outer waters": 10.0}, "ωB97M-V_free_energy_above_the_first_search's_form_with_no_outer_waters_kJ_per_mol": {"[Ce(C₆H₅O₇)(H₂O)₆]": -3.9, "[Ce(C₆H₅O₇)(OH)(H₂O)₄]⁻": -7.4}}, "species": [{"species": "[Ce(C₆H₅O₇)(H₂O)₆]", "spin": "doublet", "spins_tried": ["doublet"], "ωB97M-V_⟨S²⟩": 0.75, "coordination_number": 9, "shape": "capped square antiprismatic", "bonds_to_the_centre": [{"donor": "carboxyl O (like atom 2) of C₆H₅O₇", "B3LYP-D4_lengths_Å": [2.436], "ωB97M-V_bond_orders": [0.43]}, {"donor": "alcohol OH of C₆H₅O₇", "B3LYP-D4_lengths_Å": [2.505], "ωB97M-V_bond_orders": [0.34]}, {"donor": "carboxyl O (like atom 4) of C₆H₅O₇", "B3LYP-D4_lengths_Å": [2.538], "ωB97M-V_bond_orders": [0.35]}, {"donor": "H₂O", "B3LYP-D4_lengths_Å": [2.612, 2.62, 2.63, 2.633, 2.646, 2.651], "ωB97M-V_bond_orders": [0.28, 0.28, 0.27, 0.27, 0.26, 0.27]}], "ωB97M-V_charges_e": {"Ce": 1.4, "C₆H₅O₇": -2.23, "H₂O, on average": 0.14}, "ωB97M-V_spin_on_the_centre": 1.01, "the_ligands'_movable_protons_are_on": {"alcohol O, bound to the centre": 1}, "most_positive_proton": {"on": "O", "ωB97M-V_charge_e": 0.428, "B3LYP-D4_bond_length_Å": 0.97}, "ωB97M-V_levels_eV": {"highest filled": -8.699, "lowest empty": 0.397}, "ωB97M-V_dipole_D": 34.54, "ωB97M-V_SMD_solvation_energy_kJ_per_mol": -455.9, "B3LYP-D4_zero_point_energy_kJ_per_mol": 683.4, "symmetry_number": 0.5, "searched": {"relaxations by the learned potential": 924, "constitutions ranked by DFT": 112, "forms that DFT began to relax": 37}, "other_forms": [{"form": "[Ce(C₆H₅O₇)(H₂O)₅]", "spin": "doublet", "shape": "dodecahedral", "donors": {"alcohol OH of C₆H₅O₇": 1, "carboxyl O (like atom 4) of C₆H₅O₇": 1, "carboxyl O (like atom 2) of C₆H₅O₇": 1, "H₂O": 5}, "the_ligands'_movable_protons_are_on": {"alcohol O, bound to the centre": 1}, "free_energy_above_it_with_no_outer_waters_kJ_per_mol": {"ωB97M-V": -3.1, "PBE0-D3(BJ)": -7.8, "r²SCAN-D4": -1.1, "LC-ωPBE-D3(BJ)": -10.1}}, {"form": "[Ce(C₆H₅O₇)(H₂O)₅]", "spin": "doublet", "shape": "dodecahedral", "donors": {"carboxyl O (like atom 4) of C₆H₅O₇": 2, "carboxyl O (like atom 2) of C₆H₅O₇": 1, "H₂O": 5}, "the_ligands'_movable_protons_are_on": {"alcohol O": 1}, "free_energy_above_it_with_no_outer_waters_kJ_per_mol": {"ωB97M-V": -2.2, "PBE0-D3(BJ)": -1.3, "r²SCAN-D4": 1.4, "LC-ωPBE-D3(BJ)": -2.5}}], "B3LYP-D4_harmonic_wavenumbers_cm⁻¹": "21 37 43 53 56 62 70 75 81 88 91 96 103 109 113 117 120 128 140 145 148 168 182 190 196 198 201 209 222 227 232 240 242 246 267 295 304 315 321 326 349 359 376 394 404 410 430 432 449 454 531 535 555 570 616 647 680 715 752 833 845 896 912 949 952 982 1073 1095 1166 1194 1272 1305 1318 1379 1384 1400 1420 1423 1499 1550 1565 1566 1574 1576 1587 1600 1617 1621 3002 3054 3058 3123 3154 3529 3688 3728 3754 3760 3760 3812 3817 3820 3833 3837 3839", "B3LYP-D4_atoms_Å": "Ce 0.000 0.000 0.000; O -0.205 2.057 -1.416; C -1.464 2.243 -2.077; C -2.368 3.060 -1.149; C -2.640 2.475 0.242; O -1.968 1.467 0.644; O -3.514 3.042 0.936; C -1.205 2.987 -3.402; C -0.156 2.308 -4.297; O 0.868 1.810 -3.704; O -0.320 2.303 -5.534; C -2.135 0.864 -2.367; O -1.609 -0.161 -1.821; O -3.147 0.844 -3.090; H -3.335 3.242 -1.639; H -1.902 4.047 -0.994; H -2.143 3.114 -3.954; H -0.819 3.991 -3.158; O 1.431 -0.504 -2.174; O 0.227 1.064 2.412; O 1.737 -1.393 1.366; O 2.206 1.428 0.111; O -0.165 -2.534 -0.642; O -1.825 -1.114 1.536; H 0.457 1.963 -2.169; H 1.146 -1.333 -2.588; H 1.259 0.192 -2.845; H -0.581 1.606 2.432; H 0.959 1.700 2.447; H 2.313 -1.993 0.867; H 2.329 -0.901 1.956; H 2.999 0.874 0.188; H 2.364 1.984 -0.669; H -0.436 -3.107 0.093; H -0.849 -2.657 -1.321; H -1.525 -1.427 2.404; H -2.334 -0.302 1.712", "forms_compared_with_outer_waters": {"about": "Each is from its own search, and as DFT left it. Their free energies are by ωB97M-V and the learned potential's vibrations, and are unsure by about 10 kJ/mol. ", "forms": [{"form": "[Ce(C₆H₅O₇)(H₂O)₆]", "spin": "doublet", "shape": "tricapped trigonal prismatic", "donors": {"alcohol OH of C₆H₅O₇": 1, "carboxyl O (like atom 4) of C₆H₅O₇": 1, "carboxyl O (like atom 2) of C₆H₅O₇": 1, "H₂O": 6}, "the_ligands'_movable_protons_are_on": {"alcohol O, bound to the centre": 1}, "free_energy_kJ_per_mol": 0}, {"form": "[Ce(C₆H₅O₇)(H₂O)₅]", "spin": "doublet", "shape": "dodecahedral", "donors": {"alcohol OH of C₆H₅O₇": 1, "carboxyl O (like atom 4) of C₆H₅O₇": 1, "carboxyl O (like atom 2) of C₆H₅O₇": 1, "H₂O": 5}, "the_ligands'_movable_protons_are_on": {"alcohol O, bound to the centre": 1}, "free_energy_kJ_per_mol": 10}]}, "its_clusters_with_outer_waters": [{"hydrogen_bonds_given_to_the_outer_waters": 9, "hydrogen_bonds_taken_from_them": 9, "ωB97M-V_charge_on_them_e": 0.02, "B3LYP-D4_bonds_to_the_centre_Å": {"carboxyl O (like atom 2) of C₆H₅O₇": [2.469], "carboxyl O (like atom 4) of C₆H₅O₇": [2.504], "alcohol OH of C₆H₅O₇": [2.56], "H₂O": [2.581, 2.616, 2.638, 2.649, 2.7, 2.7]}, "ωB97M-V_chemical_potential_less_that_with_no_outer_waters_kJ_per_mol": -21.1}], "the_first_cluster's_B3LYP-D4_atoms_Å": "Ce 0.000 0.000 0.000; O -0.344 2.095 -1.430; C -1.638 2.257 -2.029; C -2.571 2.921 -1.001; C -2.764 2.146 0.302; O -1.750 1.586 0.829; O -3.905 2.115 0.825; C -1.490 3.125 -3.286; C -0.506 2.563 -4.315; O 0.487 1.886 -3.875; O -0.693 2.815 -5.527; C -2.217 0.854 -2.370; O -1.879 -0.094 -1.599; O -2.999 0.740 -3.340; H -3.549 3.110 -1.463; H -2.133 3.897 -0.732; H -2.465 3.288 -3.759; H -1.102 4.111 -2.977; O 0.996 -0.555 -2.448; O 0.446 1.304 2.322; O 1.715 -1.411 1.423; O 2.240 1.296 -0.379; O -0.358 -2.543 -0.652; O -1.517 -1.285 1.646; H 0.266 2.003 -2.207; H 0.451 -1.264 -2.863; H 0.886 0.222 -3.032; H -0.413 1.756 2.227; H 1.122 2.014 2.183; H 1.917 -2.251 0.938; H 1.287 -1.687 2.268; H 3.004 0.762 -0.054; H 2.497 1.614 -1.282; H -1.119 -2.845 -0.133; H -0.590 -2.667 -1.607; H -1.006 -1.648 2.405; H -2.291 -0.807 2.027; O -3.696 0.110 2.658; H -4.546 -0.353 2.701; H -3.829 0.869 2.025; O 4.112 -0.380 0.661; H 4.800 -0.077 1.272; H 3.389 -0.763 1.209; O -2.985 -1.768 -4.350; H -3.724 -2.278 -3.985; H -3.073 -0.862 -3.950; O 0.227 -2.057 3.631; H 0.274 -2.846 4.191; H 0.181 -1.267 4.237; O 3.478 -1.674 -1.832; H 2.655 -1.196 -2.084; H 3.835 -1.179 -1.070; O -0.626 -2.587 -3.332; H -1.501 -2.329 -3.734; H -0.288 -3.327 -3.858; O 2.184 -3.562 -0.226; H 1.245 -3.397 -0.462; H 2.690 -2.997 -0.856; O -2.619 0.881 5.072; H -3.051 0.601 4.228; H -3.103 0.414 5.770; O 2.999 2.250 -2.825; H 3.620 1.640 -3.251; H 2.177 2.190 -3.360; O 0.081 0.301 4.888; H -0.881 0.491 5.008; H 0.300 0.731 4.029; O 2.236 3.211 1.565; H 3.104 3.214 1.994; H 2.339 2.625 0.774; O 1.203 1.844 -7.245; H 1.831 1.339 -6.708; H 0.536 2.180 -6.592"}, {"species": "[Ce(C₆H₅O₇)(OH)(H₂O)₄]⁻", "spin": "doublet", "spins_tried": ["doublet"], "ωB97M-V_⟨S²⟩": 0.75, "coordination_number": 8, "shape": "distorted dodecahedral", "bonds_to_the_centre": [{"donor": "carboxyl O (like atom 4) of C₆H₅O₇", "B3LYP-D4_lengths_Å": [2.449], "ωB97M-V_bond_orders": [0.43]}, {"donor": "carboxyl O (like atom 2) of C₆H₅O₇", "B3LYP-D4_lengths_Å": [2.47], "ωB97M-V_bond_orders": [0.39]}, {"donor": "alcohol OH of C₆H₅O₇", "B3LYP-D4_lengths_Å": [2.534], "ωB97M-V_bond_orders": [0.31]}, {"donor": "OH", "B3LYP-D4_lengths_Å": [2.312], "ωB97M-V_bond_orders": [0.67]}, {"donor": "H₂O", "B3LYP-D4_lengths_Å": [2.634, 2.637, 2.641, 2.843], "ωB97M-V_bond_orders": [0.27, 0.27, 0.26, 0.17]}], "ωB97M-V_charges_e": {"Ce": 1.38, "C₆H₅O₇": -2.27, "H₂O, on average": 0.11, "OH": -0.53}, "ωB97M-V_spin_on_the_centre": 1.01, "the_ligands'_movable_protons_are_on": {"alcohol O, bound to the centre": 1}, "most_positive_proton": {"on": "O", "ωB97M-V_charge_e": 0.427, "B3LYP-D4_bond_length_Å": 0.97}, "ωB97M-V_levels_eV": {"highest filled": -8.254, "lowest empty": 0.5}, "ωB97M-V_dipole_D": 25.6, "ωB97M-V_SMD_solvation_energy_kJ_per_mol": -478.1, "B3LYP-D4_zero_point_energy_kJ_per_mol": 586.0, "symmetry_number": 0.5, "searched": {"relaxations by the learned potential": 924, "constitutions ranked by DFT": 112, "forms that DFT began to relax": 31}, "other_forms": [{"form": "[Ce(C₆H₅O₇)(OH)(H₂O)₃]⁻", "spin": "doublet", "shape": "pentagonal bipyramidal", "donors": {"alcohol OH of C₆H₅O₇": 1, "carboxyl O (like atom 4) of C₆H₅O₇": 1, "carboxyl O (like atom 2) of C₆H₅O₇": 1, "H₂O": 3, "OH": 1}, "the_ligands'_movable_protons_are_on": {"alcohol O, bound to the centre": 1}, "free_energy_above_it_with_no_outer_waters_kJ_per_mol": {"ωB97M-V": -7.7, "PBE0-D3(BJ)": -10.0, "r²SCAN-D4": -4.6, "LC-ωPBE-D3(BJ)": -12.1}}, {"form": "[Ce(C₆H₅O₇)(OH)(H₂O)₂]⁻", "spin": "doublet", "shape": "octahedral", "donors": {"alcohol OH of C₆H₅O₇": 1, "carboxyl O (like atom 4) of C₆H₅O₇": 1, "carboxyl O (like atom 2) of C₆H₅O₇": 1, "H₂O": 2, "OH": 1}, "the_ligands'_movable_protons_are_on": {"alcohol O, bound to the centre": 1}, "free_energy_above_it_with_no_outer_waters_kJ_per_mol": {"ωB97M-V": -0.4, "PBE0-D3(BJ)": -6.6, "r²SCAN-D4": 4.0, "LC-ωPBE-D3(BJ)": -10.3}}], "B3LYP-D4_harmonic_wavenumbers_cm⁻¹": "9i 38 40 48 53 57 64 66 70 73 83 88 98 102 112 123 136 145 164 178 196 200 205 217 228 237 244 254 264 273 286 294 303 308 313 365 373 380 387 402 409 422 430 529 554 573 615 638 679 711 749 833 842 853 894 911 948 951 965 1072 1092 1167 1191 1271 1302 1315 1377 1387 1402 1416 1425 1477 1570 1572 1578 1580 1581 1608 1614 3054 3059 3097 3122 3152 3300 3560 3758 3758 3814 3816 3826 3836 3837", "B3LYP-D4_atoms_Å": "Ce 0.000 0.000 0.000; O -0.864 0.315 2.362; C 0.074 0.914 3.265; C 0.891 -0.215 3.899; C 1.649 -1.137 2.935; O 1.467 -1.017 1.676; O 2.413 -1.986 3.443; C -0.716 1.707 4.325; C -1.660 2.757 3.719; O -2.296 2.415 2.660; O -1.786 3.862 4.287; C 1.026 1.889 2.504; O 0.928 1.926 1.236; O 1.827 2.564 3.179; H 0.208 -0.854 4.483; H 1.616 0.203 4.611; H -0.029 2.184 5.033; H -1.341 0.993 4.889; O -1.757 1.959 -0.114; O 1.410 -1.620 -1.530; O -1.714 -1.551 -0.042; O 1.247 1.441 -1.828; O -1.605 -0.247 -2.333; H -1.172 -0.788 -3.010; H 2.362 -1.433 -1.558; H -2.602 1.745 -0.538; H 0.838 1.418 -2.708; H -2.400 -1.645 0.633; H 1.297 2.383 -1.599; H -1.617 0.975 2.315; H -1.987 2.277 0.786; H 1.346 -2.551 -1.266; H -1.938 -0.892 -1.656", "forms_compared_with_outer_waters": {"about": "Each is from its own search, and as DFT left it. Their free energies are by ωB97M-V and the learned potential's vibrations, and are unsure by about 10 kJ/mol. ", "forms": [{"form": "[Ce(C₆H₅O₇)(OH)(H₂O)₄]⁻", "spin": "doublet", "shape": "dodecahedral", "donors": {"alcohol OH of C₆H₅O₇": 1, "carboxyl O (like atom 4) of C₆H₅O₇": 1, "carboxyl O (like atom 2) of C₆H₅O₇": 1, "H₂O": 4, "OH": 1}, "the_ligands'_movable_protons_are_on": {"alcohol O, bound to the centre": 1}, "free_energy_kJ_per_mol": 0}, {"form": "[Ce(C₆H₅O₇)(OH)(H₂O)₃]⁻", "spin": "doublet", "shape": "capped trigonal prismatic", "donors": {"alcohol OH of C₆H₅O₇": 1, "carboxyl O (like atom 4) of C₆H₅O₇": 1, "carboxyl O (like atom 2) of C₆H₅O₇": 1, "H₂O": 3, "OH": 1}, "the_ligands'_movable_protons_are_on": {"alcohol O, bound to the centre": 1}, "free_energy_kJ_per_mol": 28}]}, "its_clusters_with_outer_waters": [{"hydrogen_bonds_given_to_the_outer_waters": 7, "hydrogen_bonds_taken_from_them": 10, "ωB97M-V_charge_on_them_e": -0.35, "B3LYP-D4_bonds_to_the_centre_Å": {"carboxyl O (like atom 4) of C₆H₅O₇": [2.5], "carboxyl O (like atom 2) of C₆H₅O₇": [2.533], "alcohol OH of C₆H₅O₇": [2.582], "OH": [2.368], "H₂O": [2.605, 2.607, 2.617, 2.632]}, "ωB97M-V_chemical_potential_less_that_with_no_outer_waters_kJ_per_mol": -49.7}], "the_first_cluster's_B3LYP-D4_atoms_Å": "Ce 0.000 0.000 0.000; O -0.462 0.403 2.508; C 0.540 1.125 3.230; C 1.594 0.124 3.719; C 2.368 -0.613 2.626; O 1.836 -0.806 1.494; O 3.525 -1.022 2.924; C -0.128 1.850 4.411; C -1.249 2.797 3.976; O -2.000 2.426 3.024; O -1.394 3.886 4.597; C 1.238 2.155 2.296; O 0.974 2.085 1.058; O 2.049 2.963 2.803; H 1.081 -0.641 4.325; H 2.312 0.632 4.376; H 0.618 2.390 5.001; H -0.583 1.086 5.065; O -1.845 1.831 0.167; O 0.989 -2.094 -1.250; O -1.667 -1.607 0.497; O 1.912 0.732 -1.614; O -1.181 0.250 -2.322; H -0.592 -0.172 -2.987; H 1.955 -2.297 -1.132; H -2.762 1.620 -0.141; H 1.759 0.460 -2.536; H -2.093 -1.548 1.364; H 2.092 1.699 -1.609; H -1.269 0.981 2.557; H -1.941 2.204 1.064; H 0.482 -2.888 -0.949; H -1.980 -0.320 -2.258; O 4.580 -2.998 1.425; H 4.236 -3.824 1.795; H 4.172 -2.276 1.976; O -4.339 1.145 -0.715; H -4.106 0.247 -1.058; H -4.584 1.661 -1.498; O -3.442 5.514 3.804; H -2.713 4.894 4.062; H -3.891 5.066 3.072; O 5.254 0.516 1.110; H 4.902 1.435 1.151; H 4.696 0.005 1.724; O 0.430 4.827 6.370; H 0.367 5.791 6.302; H -0.244 4.480 5.729; O -3.331 -1.256 -1.477; H -3.762 -2.077 -1.753; H -2.744 -1.476 -0.678; O -0.686 -3.953 -0.160; H -1.301 -4.373 -0.780; H -1.147 -3.109 0.145; O 2.364 3.325 -0.889; H 1.947 4.123 -1.246; H 1.795 3.032 -0.131; O 0.858 -0.955 -3.713; H 0.920 -1.565 -2.937; H 0.860 -1.512 -4.505; O 2.848 3.831 5.332; H 2.562 3.463 4.468; H 2.022 4.202 5.716; O 4.306 3.156 1.187; H 3.554 3.148 1.822; H 3.855 3.315 0.333; O 3.641 -2.530 -1.082; H 3.930 -3.269 -1.638; H 3.987 -2.736 -0.175"}], "run_times": ["a search by a learned potential (OrbMol-v2, with a cheap continuum), with single points by B3LYP-D4 in C-PCM water in PySCF, 4 runs (36 to 43 atoms): 2,407 to 3,822 s each on 16 vCPUs (AMD EPYC, Intel Xeon).", "relaxation of the likeliest forms by B3LYP-D4 in C-PCM water, in PySCF, 14 runs (36 to 43 atoms): 2,599 to 8,898 s each on 32 vCPUs (AMD EPYC, Intel Xeon).", "a search by a learned potential (OrbMol-v2, with a cheap continuum), with single points and forces by B3LYP-D4 in C-PCM water in PySCF, 4 runs (39 to 43 atoms): 3,837 to 4,423 s each on 16 vCPUs (AMD EPYC, Intel Xeon).", "relaxation of the likeliest forms by B3LYP-D4 in C-PCM water, in PySCF, 3 runs (31 to 33 atoms): 3,330 to 4,961 s each on 16 vCPUs (AMD EPYC).", "a search by a learned potential (OrbMol-v2, with a cheap continuum and a closed-shell stand-in for the centre), with single points by B3LYP-D4 in C-PCM water in PySCF, 3 runs (36 to 40 atoms): 4,131 to 4,971 s each on 16 vCPUs (AMD EPYC, Intel Xeon).", "a search by a learned potential (OrbMol-v2, with a cheap continuum and a closed-shell stand-in for the centre), with single points and forces by B3LYP-D4 in C-PCM water in PySCF, 2 runs (40 to 42 atoms): 3,824 to 4,151 s each on 16 vCPUs (Intel Xeon).", "a search by a learned potential (OrbMol-v2, with a cheap continuum), with single points by B3LYP-D4 in C-PCM water in PySCF (3 atoms): 18 s on 8 vCPUs (AMD EPYC).", "relaxation of the likeliest forms by B3LYP-D4 in C-PCM water, in PySCF (3 atoms): 17 s on 4 vCPUs (AMD EPYC).", "vibrations by B3LYP-D4 in C-PCM water, in PySCF (3 atoms): 5 s on 4 vCPUs (AMD EPYC).", "def2-TZVPD single points in PySCF, in four functionals in SMD water, and in ωB97M-V also in C-PCM and a vacuum (3 atoms): 11 s on 4 vCPUs (AMD EPYC).", "def2-TZVPD single points in PySCF, in four functionals in SMD water, and in ωB97M-V also in C-PCM and a vacuum, 48 runs (30 to 40 atoms): 921 to 2,711 s each on 16 vCPUs (AMD EPYC, Intel Xeon).", "def2-TZVPD single points in PySCF, in four functionals in SMD water, and in ωB97M-V also in C-PCM and a vacuum, 6 runs (27 to 28 atoms): 1,418 to 2,078 s each on 8 vCPUs (AMD EPYC).", "vibrations by B3LYP-D4 in C-PCM water, in PySCF, 25 runs (27 to 37 atoms): 1,162 to 2,078 s each on 32 vCPUs (AMD EPYC, Intel Xeon).", "a search of outer waters by a learned potential (OrbMol-v2, with a cheap continuum), 10 runs (66 to 73 atoms): 987 to 2,428 s each on 32 vCPUs (AMD EPYC, Intel Xeon).", "relaxation with outer waters by B3LYP-D4 in C-PCM water, in PySCF, 20 runs (66 to 73 atoms): 1,810 to 7,840 s each on 32 vCPUs (AMD EPYC, Intel Xeon).", "a search of outer waters by a learned potential (OrbMol-v2, with a cheap continuum), with a closed-shell stand-in for the centre, 10 runs (66 to 73 atoms): 1,555 to 3,160 s each on 32 vCPUs (AMD EPYC, Intel Xeon).", "def2-TZVPD single points in PySCF, in three functionals in SMD water, 10 runs (66 to 73 atoms): 1,600 to 2,415 s each on 60 vCPUs (AMD EPYC, Intel Xeon).", "vibrations with outer waters in PySCF, with no result as it ran out of memory, 11 runs: 457 to 984 s each on 32 vCPUs (AMD EPYC, Intel Xeon).", "vibrations with outer waters by B3LYP-D4 in C-PCM water, in PySCF, 11 runs (73 atoms): 2,900 to 5,326 s each on 60 vCPUs (AMD EPYC, Intel Xeon).", "a search for forms with more bound waters by a learned potential (OrbMol-v2, with a cheap continuum), with single points by B3LYP-D4 in C-PCM water in PySCF, 2 runs (36 atoms): 346 to 413 s each on 16 vCPUs (AMD EPYC).", "vibrations with outer waters by B3LYP-D4 in C-PCM water, in PySCF, 27 runs (66 to 70 atoms): 2,826 to 7,006 s each on 32 vCPUs (AMD EPYC, Intel Xeon).", "a search by a learned potential, with no result as it passed its time limit, 4 runs: 5,404 s each on 16 vCPUs (AMD EPYC, Intel Xeon).", "a search by a learned potential (OrbMol-v2, with a cheap continuum), with single points and forces by B3LYP-D4 in C-PCM water in PySCF, 2 runs (42 to 43 atoms): 5,226 to 5,624 s each on 32 vCPUs (AMD EPYC).", "a search by a learned potential (OrbMol-v2, with a cheap continuum and a closed-shell stand-in for the centre), with single points and forces by B3LYP-D4 in C-PCM water in PySCF, 2 runs (42 to 43 atoms): 4,502 to 5,290 s each on 32 vCPUs (AMD EPYC, Intel Xeon)."]}